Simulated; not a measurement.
{"formula": "Sr2GeO4", "space_group": "P2_1/c", "property": "doping limits", "method": {"name": "r²SCAN supercells of the charged native defects, at one k-point, corrected for their size, and set against HSE06's band edges, with the energies of some that come near setting a limit from a larger supercell of 252 atoms", "program": "VASP 6.6.1, with our DFT code for the band edges and the permittivity, and pydefect 0.10.1 for the correction", "known_error": "Where two crystals' limits differed by 0.75 eV or more, the one with the lower value had reached the higher measured carrier density in 26 of 26 p-type pairs, mostly against three oxides, and 36 of 47 n-type ones, and in wide gaps the limits can be too hopeful by 0.7 eV or more."}, "notes": ["The limits are from vacancies of Sr, Ge and O; the vacancy of a whole GeO₄ ion; interstitial Sr, Ge and O; the antisites O on Sr, O on Ge, Sr on O, Ge on O and Ge on Sr. Of the sites of O, only three were calculated. Net charges are in brackets, with any spin. With its electrons paired, each is taken at its usual charges, or, if it has none, at growing charges of both signs, up to one that is too great for it, and beyond 4 only as far as its ions' full charges lead. Unpaired electrons are tried where one of those states has a level for them. A listed state needn't be the defect's stable one anywhere in the gap, and at a high charge may include carriers that the host traps beside it. No molecular ion was calculated as an interstitial. The supercell has 112 atoms, and its images lie 12.3 Å apart. There, at one mean-value k-point, away from Γ, VASP relaxed 175 defect structures with PBEsol, and then, with r²SCAN, each defect's best at each charge that it held. A relaxation stops, often at its first step in the second functional, once it is predicted to gain under 4 meV more in the first or 8 meV in the second, and that gain is counted. One that runs out of steps may have up to 50 meV left. The size correction (after Kumagai and Oba) uses a static permittivity of 11.3 to 13.6 by axis.", "A limit is the Fermi level at which the first of these native defects costs nothing, and says nothing of whether a dopant dissolves or is shallow.", "The remaining notes are on the crystal's structure and ground state.", "The gap in r²SCAN is typically 20 to 30% too narrow, by our tests."], "caution": "Some of these results are doubtful; see the notes after them.", "values": {"host_band_gap_eV": 5.52, "p_type_limit_above_valence_band_eV": 1.19, "n_type_limit_below_conduction_band_eV": 0.79, "growth_for_these_limits": "the best for each doping"}, "structure": {"cell": {"a": 5.843, "b": 7.218, "c": 11.095, "beta": 116.92}, "sites": [["Sr", "4e", 0.0193, 0.0028, 0.3002], ["Sr", "4e", 0.2994, 0.6535, 0.571], ["Ge", "4e", 0.347, 0.217, 0.5821], ["O", "4e", 0.1437, 0.1693, 0.1379], ["O", "4e", 0.2653, 0.1709, 0.9253], ["O", "4e", 0.2754, 0.5176, 0.061], ["O", "4e", 0.3268, 0.7472, 0.3081]], "relaxed_in": "r²SCAN", "starting_structure": "a calculated one from the Materials Project"}, "ground_state": {"method": "r²SCAN", "program": "our DFT code", "energy_above_hull_meV_per_atom": 0, "magnetic_order": "none"}, "notes_on_the_results": {"notes": ["Aligned by the mean electrostatic potential, HSE06's valence-band top lies 0.80 eV below r²SCAN's, and its conduction-band bottom 0.21 eV above r²SCAN's, whose gap is 4.51 eV with the supercell's settings. The chemical potentials are bounded by the crystal's competing phases, calculated in our DFT code with r²SCAN at 0 K, and by O₂ at 1000 K and 1 bar, with free energies from CODATA and the NIST-JANAF tables. Any lower form of its own formula is ignored.", "With r²SCAN, VASP also relaxed the defects that come within 0.2 eV of setting a limit in a larger supercell, of 252 atoms whose images lie 15.6 Å apart, and corrected them likewise. That changed their energies by +0.08 eV for the O vacancy (2+), +0.08 eV for the GeO₄ vacancy (4+) and 0.00 eV for the Sr vacancy (2−). The results include those changes, while the structures and the other defects' energies are the first cell's. The first cell alone gave a p-type limit of 1.23 eV and an n-type limit of 0.79 eV. In our tests, doubling the cell once more moved such defects' pinning levels by 0.03 eV on average, either way, and by 0.16 at most.", "p-type limit: 1.19 eV, counted from the valence-band top into the gap. With the Fermi level there, the O vacancy (2+) and the GeO₄ vacancy (4+) cost nothing. This is in the growth that favours p-type doping most, with chemical potentials, counted from the elements at 0 K, of −4.93 eV for Sr, −4.95 eV for Ge and −1.10 eV for O, in equilibrium with O₂ gas at 1000 K and 1 bar.", "In that growth, with the Fermi level at the valence-band top, the formation energies, in the order in which the donors would pin it, are −2.39 eV for the O vacancy (2+), −4.78 eV for the GeO₄ vacancy (4+), −2.52 eV for Sr on O (4+), −1.86 eV for the GeO₄ vacancy (3+, spin 1/2), −2.26 eV for interstitial Ge (4+), −1.35 eV for Ge on O (6+), −0.62 eV for Ge on O (4+), −0.30 eV for interstitial Sr (2+), −0.74 eV for Ge on O (5+, spin 1/2), 0.42 eV for Ge on Sr (2+), 0.71 eV for interstitial Ge (3+, spin 1/2), 0.92 eV for Sr on O (3+, spin 1/2), 0.91 eV for the O vacancy (+, spin 1/2), 2.76 eV for Ge on O (3+, spin 1/2), 2.61 eV for Sr on O (2+), 2.87 eV for interstitial Ge (2+), 5.08 eV for Ge on O (2+), 3.23 eV for Ge on Sr (+, spin 1/2), 3.90 eV for O on Ge (+, spin 1/2) and 8.39 eV for Ge on O (+, spin 1/2). Around the O vacancy (2+), its nearest Ge (at first 1.77 Å away) moves about 0.85 Å outwards.", "n-type limit: 0.79 eV, counted from the conduction-band bottom into the gap. With the Fermi level there, the Sr vacancy (2−) costs nothing. This is in the growth that favours n-type doping most, with chemical potentials, counted from the elements at 0 K, of −2.29 eV for Sr, 0.00 eV for Ge and −3.66 eV for O, in equilibrium with elemental Ge and solid SrO from the Materials Project.", "In that growth, with the Fermi level at the conduction-band bottom, the formation energies, in the order in which the acceptors would pin it, are −1.58 eV for the Sr vacancy (2−), −0.91 eV for interstitial O (2−), −1.66 eV for the Ge vacancy (4−), −0.70 eV for O on Sr (4−), 0.77 eV for the Ge vacancy (3−, spin 1/2), 1.41 eV for Ge on O (4−), 1.69 eV for O on Ge (4−), 1.61 eV for O on Sr (3−, spin 1/2), 1.78 eV for Ge on O (3−, spin 1/2), 2.05 eV for Ge on O (2−), 3.85 eV for O on Ge (3−, spin 1/2), 5.52 eV for Sr on O (4−), 3.56 eV for O on Sr (2−), 5.43 eV for Sr on O (3−, spin 1/2), 1.92 eV for interstitial O (−, spin 1/2), 2.39 eV for the Sr vacancy (−, spin 1/2), 2.87 eV for Ge on O (−, spin 1/2), 5.75 eV for Sr on O (2−), 6.83 eV for O on Ge (2−), 6.11 eV for Sr on O (−, spin 1/2), 6.95 eV for O on Sr (−, spin 1/2) and 9.46 eV for O on Ge (−, spin 1/2). Where a defect costs more at a greater charge, by these energies it never takes that charge with the Fermi level in the gap. Around the Sr vacancy (2−), its 6 nearest O (at first 2.38 to 2.80 Å away) move by up to 0.4 Å outwards.", "HSE06 often falls short in a gap this wide. DD-RSH-CAM, a hybrid whose exact exchange follows the crystal's screening in r²SCAN, puts the band edges 7.4 eV apart, by our DFT code and without spin–orbit coupling. In oxides that is often 0.5 eV or more too wide. With its edges in place of HSE06's, the same defects would give a p-type limit of 2.55 eV and an n-type limit of 1.34 eV. In our tests on four oxides and nitrides, published n-type limits lay within about 0.2 eV of DD-RSH-CAM's, and three p-type ones between the two hybrids'.", "The O vacancy (3+), O on Sr (2+), O on Sr (+) and O on Ge (2+) are left out, since each doesn't hold that charge here, and takes electrons from the valence band or from distant atoms. O on Ge (6−) and O on Ge (5−) are left out, since each doesn't hold that charge here, and gives electrons to the conduction band or to distant atoms. Whether a defect holds a charge was tested only in PBEsol or r²SCAN, so a state that is left out might be held with the Fermi level between r²SCAN's band edge and HSE06's. One of the runs for O on Ge (2+) gave no usable energy, so a cheaper form may have been missed.", "Another form of this crystal is 1 meV per atom lower, so this one may be unstable to a distortion that this supercell can't hold."]}, "run_times": {"this_property": ["Our DFT code, r²SCAN single point (28 atoms, 24 k-points): 16 s on 4 vCPUs (AMD EPYC).", "Our DFT code, HSE06 single point with band energies (28 atoms, 18 k-points, bands at 7 k-points): 3.9 min on 16 vCPUs (AMD EPYC).", "Our DFT code, r²SCAN single point with band energies (28 atoms, 48 k-points, bands at 4 k-points): 10 s on 16 vCPUs (AMD EPYC).", "Our DFT code, r²SCAN DFPT Γ-point phonons, permittivity and Born charges with their ground state (28 atoms, 24 k-points, further k-points of its own for the field's response): 3.1 min on 4 vCPUs (Intel Xeon 6975P-C).", "pydefect, finite-size charge corrections, 219 runs: 2 to 8 s each on 4 vCPUs, summing to 8.9 min.", "Our DFT code, r²SCAN DFPT permittivity and Born charges with their ground state (28 atoms, 24 k-points, further k-points of its own for the field's response): 21 s on 16 vCPUs (AMD EPYC).", "Our DFT code, RPA@r²SCAN dielectric matrix at one q-point with its ground state (28 atoms, 2 k-points, 1,741 empty bands, 150 eV screening cutoff): 74 s on 16 vCPUs (Intel Xeon).", "Our DFT code, DD-RSH-CAM single point (28 atoms, 18 k-points): 2.3 min on 16 vCPUs (AMD EPYC).", "Our DFT code, DD-RSH-CAM's screened stand-in single point with band energies (28 atoms, 18 k-points, bands at 7 k-points): 4.9 min on 16 vCPUs (AMD EPYC).", "Its runs, timed or not, include those on the perfect crystal, and any on an element, but not those behind its hull of competing phases."]}}